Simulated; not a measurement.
{"formula": "Mg2B2O5", "space_group": "P-1", "property": "spin–orbit splittings at the band edges", "method": {"name": "r²SCAN with spin–orbit coupling", "program": "dft", "known_error": "In our tests on 11 semiconductors with no atom heavier than tellurium, r²SCAN's split-off energies were typically 5% under the measured ones (in Carrier and Wei, arXiv:cond-mat/0403409), while its gaps are usually too narrow, and its spin splittings have had only one test against measurement (Sakano et al., arXiv:1205.3005)."}, "notes": ["The bands, and so the gap, were made self-consistent with spin–orbit coupling, with no atom moved.", "The crystal has an inversion, which with time reversal keeps every level twofold, so no band's spins are split.", "Coordinates of k are in the reciprocal axes of the conventional cell.", "The remaining notes are on the crystal's structure and ground state.", "The gap in r²SCAN is typically 20 to 30% too narrow, by our tests."], "values": {"r²SCAN_gap_without_the_coupling_eV": 6.04, "r²SCAN_gap_with_the_coupling_eV": 6.04, "valence_top_at": "near k = (0.32, −0.15, 0.17)", "conduction_bottom_at": "Γ", "valence_spin_splitting_meV": 0, "valence_spin_splitting_coefficient_α_eV_Å": 0, "conduction_spin_splitting_meV": 0, "conduction_spin_splitting_coefficient_α_eV_Å": 0}, "structure": {"cell": {"a": 3.111, "b": 6.161, "c": 9.203, "alpha": 104.43, "beta": 90.28, "gamma": 92.09}, "sites": [["Mg", "2i", 0.2314, 0.2098, 0.3543], ["Mg", "2i", 0.2655, 0.6271, 0.8973], ["B", "2i", 0.1642, 0.1205, 0.8308], ["B", "2i", 0.1996, 0.6817, 0.3569], ["O", "2i", 0.0631, 0.8618, 0.3001], ["O", "2i", 0.2356, 0.3042, 0.9466], ["O", "2i", 0.2419, 0.4776, 0.2583], ["O", "2i", 0.2706, 0.7248, 0.5053], ["O", "2i", 0.277, 0.9069, 0.8197]], "relaxed_in": "r²SCAN", "starting_structure": "a measured one from the Crystallography Open Database"}, "ground_state": {"method": "r²SCAN", "program": "dft", "energy_above_hull_meV_per_atom": 0, "magnetic_order": "none"}, "notes_on_the_results": {"notes": ["Without the coupling, neither edge is a threefold level that lies clear of the other bands, so no split-off energy is given."]}, "run_times": {"this_property": ["r²SCAN+SOC single point with band energies (18 atoms, 60 k-points, with a search for the band edges): 2.3 min on 16 vCPUs (AMD EPYC)."]}}